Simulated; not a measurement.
{"formula": "Cu2Al2Se3S", "space_group": "C2", "property": "point defect", "of": {"defect": "F on S's site"}, "method": {"name": "HSE06 supercell at one k-point, with the atoms held where r²SCAN left them after a search in PBEsol, and corrected for its size", "program": "VASP 6.6.1, with our DFT code for the band gap and the permittivities, and pydefect 0.10.1 for the correction", "known_error": "Twenty donors' levels were 0.13 eV from measured ones on average, but the eight deeper than 0.1 eV were 0.3 off and the worst 1.2."}, "notes": ["Charges from +1 to −3 were calculated, in a supercell of 48 atoms whose images lie 10.3 Å apart. There, at one mean-value k-point, away from Γ, VASP relaxed 17 defect structures with PBEsol, and then, with r²SCAN, the best at each charge that the defect held. A relaxation stops, often at its first step in the second functional, once it is predicted to gain under 4 meV more in the first or 8 meV in the second, and that gain is counted. One that runs out of steps may have up to 50 meV left. The size correction (after Kumagai and Oba) uses a static permittivity of 8.5 to 8.9 by axis.", "Only the nearest neighbours are listed, so longer bonds may be left out.", "The remaining notes are on the crystal's structure and ground state.", "r²SCAN puts Cu's and Ag's filled d levels too high, so such a compound's gap is typically 0.6 to 1.1 eV too narrow, and can close."], "caution": "Some of these results are doubtful; see the notes after them.", "structure": {"cell": {"a": 12.183, "b": 5.52, "c": 5.516, "beta": 116.53}, "sites": [["Cu", "4c", 0.1179, 0, 0.8519], ["Al", "4c", 0.1227, 0.4793, 0.3787], ["Se", "2a", 0, 0.7332, 0], ["Se", "4c", 0.2502, 0.7341, 0.7502], ["S", "2b", 0, 0.2471, 0.5]], "relaxed_in": "r²SCAN", "starting_structure": "a calculated one from the Open Quantum Materials Database"}, "values": {"host_band_gap_eV": 2.46, "stable_charges": [1, -1], "transition_levels": [{"charges": "+1/-1", "above_valence_band_eV": 1.9, "below_conduction_band_eV": 0.56}]}, "ground_state": {"method": "r²SCAN", "program": "our DFT code", "energy_above_hull_meV_per_atom": 4, "magnetic_order": "none"}, "notes_on_the_results": {"notes": ["VASP then ran HSE06 on four of the defect's structures and on the perfect cell, with the atoms held. Those are the states that were stable in r²SCAN or might become so, and the hybrid hasn't tested any other charge. The valence-band top is the perfect cell's highest level, moved by r²SCAN's step from its k-point to the true top, and the gap of 2.5 eV is HSE06's by our DFT code.", "As the Fermi level rises through the gap, the defect's charge goes from +1 to −1. (+1/−1) lies 1.90 eV above the valence-band top and 0.56 eV below the conduction-band bottom. It takes more than one electron at once (negative U), and there the charge 0 lies 0.19 eV higher.", "Counting from the valence-band top, the study from r²SCAN's energies, in the same gap, has (+1/−1) at 1.86 eV.", "At a charge of +1, it has 2 Al at 1.86 Å, where S had 2 Cu at 2.28 Å and 2 Al at 2.28 Å (of which 2 Cu are now 3.66 to 3.70 Å away), and lies 0.9 Å off the site, and 2 Cu atoms have moved 0.8 Å away from the defect's site. At a charge of −1, it has 2 Al at 1.89 Å, where S had 2 Cu at 2.28 Å and 2 Al at 2.28 Å (of which 2 Cu are now 2.86 to 2.93 Å away), and lies 1.2 Å off the site, and 2 Cu atoms have moved 0.7 to 0.8 Å off their sites.", "HSE06 often makes so wide a gap too narrow, by a few tenths of an eV or, in the widest, by over 2 eV, so levels may lie further from one edge or both than is given, and one just inside the true gap may be missed."]}, "run_times": {"this_property": ["Our DFT code, r²SCAN single point (8 atoms, 60 k-points): 9 s on 4 vCPUs (Intel Xeon).", "Our DFT code, HSE06 single point with band energies (8 atoms, 60 k-points, bands at 2 k-points): 64 s on 16 vCPUs (AMD EPYC).", "Our DFT code, r²SCAN single point with band energies (8 atoms, 135 k-points, bands at 4 k-points): 18 s on 4 vCPUs (Intel Xeon 6975P-C).", "Our DFT code, r²SCAN DFPT Γ-point phonons, permittivity and Born charges with their ground state (8 atoms, 96 k-points, further k-points of its own for the field's response): 1.9 min on 4 vCPUs (AMD EPYC 9R45).", "pydefect, finite-size charge corrections, 23 runs: 2 s each on 4 vCPUs (AMD EPYC), summing to 46 s.", "Its runs, timed or not, include those on the perfect crystal, and the semilocal search for the defect's structures."]}}